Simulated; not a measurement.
{"material": "Na(110) on CoSi(110) (FeSi structure)", "family": "metal films on silicides and a germanide", "design": {"metal": "Na(110)", "substrate": "CoSi(110)"}, "interface": "Na(110) on CoSi(110) (FeSi structure)", "metal_structure": "bcc", "model": "A clean film on a clean face, at 0 K. It is strained to a common cell with at least six of its atoms to a layer, and never to a smaller one or a multiple of that, even where the two lattices match, so it usually meets the face at many different sites. The work of adhesion is the work to part them, or twice the metal's surface energy if that is less. The contact angle follows from it by the Young–Dupré equation.", "method": "r²SCAN+rVV10 with PAW at 450 eV, in the DFT code. The learned potential PET-MAD searched for the face's reconstruction and the film's placing, and DFT relaxed the lowest that it found, with the ceramic's lower half held and the film's outer layers rigid. There is no dipole correction. Each material's crystal and surface energy, and an insulator's band edges, were calculated once beforehand, and aren't among this design's timed runs.", "check_against_measurements": {"summary": "No measurement of wetting was found for these crystals, so the values are unchecked. On insulating oxides and halides, the same method's changes were 0.73 J/m² off, against 0.84 for predicting none.", "properties": {}}, "caution": "Some of these results are doubtful; see the notes after them.", "work_of_adhesion_J_per_m2": 0.53, "work_to_part_J_per_m2": 1.56, "work_to_part_before_sides_relax_J_per_m2": 1.72, "work_to_part_by_PET_MAD_J_per_m2": 1.32, "given_back_as_sides_relax_J_per_m2": {"film": 0.15, "ceramic": 0.01}, "contact_angle_degrees": 0, "metal_surface_energy_J_per_m2": 0.26, "ceramic_surface_energy_mean_of_both_faces_J_per_m2": 2.45, "first_layer_above_highest_ceramic_atom_angstrom": 1.76, "first_layer_to_nearest_ceramic_atom": {"Na–Si": {"least_angstrom": 2.84, "mean_angstrom": 2.96, "film_atoms": 9, "film_atoms_near_the_least": 9, "near_means_within_angstrom": 0.35}, "Na–Co": {"least_angstrom": 2.8, "mean_angstrom": 3.05, "film_atoms": 9, "film_atoms_near_the_least": 7, "near_means_within_angstrom": 0.35}}, "in_the_top_angstrom_of_a_cell_of_the_bare_face": "2 Si and 1 Co", "area_angstrom2": 108.3, "film_principal_strains": [-0.0199, -0.0199], "angle_as_laid_between_film_shortest_in_plane_bond_and_face_shortest_repeat_degrees": 35.3, "k_mesh": [3, 3, 1], "crystals": ["CoSi is indexed in P213, with a = 4.376 Å, as DFT relaxed it. It started from the Crystallography Open Database's entry 1010036, which PET-MAD relaxed first."], "structure_relaxed_by_PET_MAD": {"cell_angstrom": [[-6.188, 8.751, 0.0], [-6.188, -8.751, 0.0], [0.0, 0.0, 30.973]], "elements": ["Si", "Si", "Si", "Si", "Co", "Co", "Co", "Co", "Si", "Si", "Si", "Si", "Co", "Co", "Co", "Co", "Co", "Co", "Co", "Co", "Co", "Co", "Co", "Co", "Si", "Si", "Si", "Si", "Si", "Si", "Si", "Si", "Si", "Si", "Si", "Si", "Co", "Co", "Co", "Co", "Si", "Si", "Si", "Si", "Co", "Co", "Co", "Co", "Co", "Co", "Co", "Co", "Co", "Co", "Co", "Co", "Si", "Si", "Si", "Si", "Si", "Si", "Si", "Si", "Si", "Si", "Si", "Si", "Co", "Co", "Co", "Co", "Si", "Si", "Si", "Si", "Co", "Co", "Co", "Co", "Co", "Co", "Co", "Co", "Co", "Co", "Co", "Co", "Si", "Si", "Si", "Si", "Si", "Si", "Si", "Si", "Na", "Na", "Na", "Na", "Na", "Na", "Na", "Na", "Na", "Na", "Na", "Na", "Na", "Na", "Na", "Na", "Na", "Na", "Na", "Na", "Na", "Na", "Na", "Na", "Na", "Na", "Na", "Na", "Na", "Na", "Na", "Na", "Na", "Na", "Na", "Na"], "positions_angstrom": [[-9.147, -1.719, 5.5], [-2.959, 2.656, 5.5], [-9.147, 2.656, 5.5], [-2.959, -1.719, 5.5], [-8.607, -3.887, 6.094], [-2.418, 0.489, 6.094], [-8.607, 0.489, 6.094], [-8.607, 4.865, 6.094], [-6.723, -2.634, 6.042], [-6.723, -7.01, 6.042], [-6.723, 1.741, 6.042], [-6.723, 6.117, 6.042], [-6.255, -0.49, 6.728], [-6.255, -4.866, 6.728], [-6.255, 3.885, 6.728], [-6.255, 8.261, 6.728], [-4.607, 6.123, 6.892], [-4.607, 1.748, 6.892], [-10.795, 1.748, 6.892], [-4.607, -2.628, 6.892], [-8.393, -1.712, 7.656], [-2.205, 2.664, 7.656], [-8.393, 2.664, 7.656], [-2.205, -1.712, 7.656], [-10.289, -0.392, 7.426], [-4.101, 3.984, 7.426], [-4.101, -4.767, 7.426], [-4.101, -0.392, 7.426], [-7.729, -3.953, 8.167], [-1.541, 0.422, 8.167], [-7.729, 0.422, 8.167], [-7.729, 4.798, 8.167], [-6.16, -1.776, 8.536], [-6.16, -6.151, 8.536], [-6.16, 2.6, 8.536], [-6.16, 6.976, 8.536], [-5.522, 4.848, 9.136], [-5.522, 0.472, 9.136], [-11.71, 0.472, 9.136], [-5.522, -3.904, 9.136], [-9.87, -2.592, 9.112], [-3.682, 1.784, 9.112], [-9.87, 1.784, 9.112], [-3.682, -2.592, 9.112], [-9.282, -0.456, 9.768], [-3.094, 3.92, 9.768], [-9.282, 3.92, 9.768], [-3.094, -0.456, 9.768], [-7.725, -2.647, 10.026], [-1.536, 1.728, 10.028], [-7.726, 1.729, 10.028], [-7.725, 6.106, 10.03], [-5.306, 7.038, 10.669], [-5.307, 2.662, 10.666], [-5.302, -6.093, 10.668], [-5.303, -1.716, 10.665], [-7.148, -0.405, 10.678], [-7.147, -4.782, 10.679], [-7.149, 3.972, 10.68], [-0.96, -0.404, 10.684], [-4.662, 4.79, 11.258], [-4.66, 0.415, 11.255], [-10.847, 0.41, 11.261], [-4.658, -3.963, 11.255], [-9.277, -1.771, 11.623], [-3.092, 2.604, 11.617], [-9.271, 2.603, 11.633], [-3.084, -1.768, 11.631], [-8.615, -3.904, 12.166], [-2.427, 0.469, 12.174], [-8.612, 0.469, 12.173], [-8.614, 4.844, 12.174], [-6.721, -2.587, 12.349], [-6.721, -6.962, 12.354], [-6.728, 1.797, 12.357], [-6.728, 6.176, 12.361], [-6.199, -0.444, 12.885], [-6.205, -4.816, 12.889], [-6.204, 3.939, 12.898], [-6.209, 8.316, 12.906], [-4.576, 6.09, 13.069], [-4.578, 1.717, 13.066], [-10.762, 1.705, 13.073], [-4.573, -2.668, 13.066], [-8.396, -1.712, 13.706], [-2.215, 2.672, 13.693], [-8.404, 2.664, 13.746], [-2.222, -1.7, 13.743], [-10.274, -0.426, 13.758], [-4.088, 3.968, 13.752], [-4.087, -4.805, 13.733], [-4.09, -0.407, 13.738], [-7.82, -3.947, 14.296], [-1.634, 0.468, 14.308], [-7.783, 0.418, 14.286], [-7.802, 4.827, 14.286], [-12.308, -1.886, 15.608], [-15.368, -0.792, 16.624], [-9.52, 1.178, 16.393], [-12.27, 2.578, 15.574], [-15.376, 2.621, 16.391], [-15.596, -4.118, 16.618], [-12.232, 6.823, 15.55], [-15.452, 6.294, 16.356], [-12.33, 11.258, 15.61], [-11.242, -3.72, 19.236], [-14.569, -2.583, 19.681], [-9.216, -0.739, 19.576], [-12.591, 0.356, 18.975], [-16.076, 1.291, 19.63], [-7.173, 2.218, 19.398], [-10.588, 3.181, 19.58], [-13.916, 4.252, 19.34], [-11.849, 7.101, 19.34], [-11.845, -1.607, 22.497], [-15.283, -0.635, 22.497], [-9.782, 1.31, 22.497], [-13.22, 2.282, 22.497], [-16.658, 3.255, 22.497], [-13.908, -4.524, 22.497], [-11.158, 5.2, 22.497], [-14.595, 6.172, 22.497], [-12.533, 9.089, 22.497], [-11.158, -3.552, 25.473], [-14.595, -2.579, 25.473], [-9.095, -0.635, 25.473], [-12.533, 0.338, 25.473], [-15.97, 1.31, 25.473], [-7.032, 2.282, 25.473], [-10.47, 3.255, 25.473], [-13.908, 4.227, 25.473], [-11.845, 7.144, 25.473]]}, "structure_relaxed_by_DFT": {"cell_angstrom": [[-6.188, 8.751, 0.0], [-6.188, -8.751, 0.0], [0.0, 0.0, 30.973]], "elements": ["Si", "Si", "Si", "Si", "Co", "Co", "Co", "Co", "Si", "Si", "Si", "Si", "Co", "Co", "Co", "Co", "Co", "Co", "Co", "Co", "Co", "Co", "Co", "Co", "Si", "Si", "Si", "Si", "Si", "Si", "Si", "Si", "Si", "Si", "Si", "Si", "Co", "Co", "Co", "Co", "Si", "Si", "Si", "Si", "Co", "Co", "Co", "Co", "Co", "Co", "Co", "Co", "Co", "Co", "Co", "Co", "Si", "Si", "Si", "Si", "Si", "Si", "Si", "Si", "Si", "Si", "Si", "Si", "Co", "Co", "Co", "Co", "Si", "Si", "Si", "Si", "Co", "Co", "Co", "Co", "Co", "Co", "Co", "Co", "Co", "Co", "Co", "Co", "Si", "Si", "Si", "Si", "Si", "Si", "Si", "Si", "Na", "Na", "Na", "Na", "Na", "Na", "Na", "Na", "Na", "Na", "Na", "Na", "Na", "Na", "Na", "Na", "Na", "Na", "Na", "Na", "Na", "Na", "Na", "Na", "Na", "Na", "Na", "Na", "Na", "Na", "Na", "Na", "Na", "Na", "Na", "Na"], "positions_angstrom": [[-9.147, -1.719, 5.5], [-2.959, 2.656, 5.5], [-9.147, 2.656, 5.5], [-2.959, -1.719, 5.5], [-8.607, -3.887, 6.094], [-2.418, 0.489, 6.094], [-8.607, 0.489, 6.094], [-8.607, 4.865, 6.094], [-6.723, -2.634, 6.042], [-6.723, -7.01, 6.042], [-6.723, 1.741, 6.042], [-6.723, 6.117, 6.042], [-6.255, -0.49, 6.728], [-6.255, -4.866, 6.728], [-6.255, 3.885, 6.728], [-6.255, 8.261, 6.728], [-4.607, 6.123, 6.892], [-4.607, 1.748, 6.892], [-10.795, 1.748, 6.892], [-4.607, -2.628, 6.892], [-8.393, -1.712, 7.656], [-2.205, 2.664, 7.656], [-8.393, 2.664, 7.656], [-2.205, -1.712, 7.656], [-10.289, -0.392, 7.426], [-4.101, 3.984, 7.426], [-4.101, -4.767, 7.426], [-4.101, -0.392, 7.426], [-7.729, -3.953, 8.167], [-1.541, 0.422, 8.167], [-7.729, 0.422, 8.167], [-7.729, 4.798, 8.167], [-6.16, -1.776, 8.536], [-6.16, -6.151, 8.536], [-6.16, 2.6, 8.536], [-6.16, 6.976, 8.536], [-5.522, 4.848, 9.136], [-5.522, 0.472, 9.136], [-11.71, 0.472, 9.136], [-5.522, -3.904, 9.136], [-9.87, -2.592, 9.112], [-3.682, 1.784, 9.112], [-9.87, 1.784, 9.112], [-3.682, -2.592, 9.112], [-9.282, -0.456, 9.768], [-3.094, 3.92, 9.768], [-9.282, 3.92, 9.768], [-3.094, -0.456, 9.768], [-7.727, -2.64, 10.039], [-1.538, 1.735, 10.04], [-7.728, 1.737, 10.042], [-7.728, 6.113, 10.043], [-5.306, 7.036, 10.67], [-5.306, 2.66, 10.668], [-5.303, -6.094, 10.67], [-5.303, -1.716, 10.666], [-7.151, -0.404, 10.677], [-7.151, -4.781, 10.679], [-7.152, 3.973, 10.68], [-0.963, -0.403, 10.683], [-4.665, 4.792, 11.255], [-4.663, 0.417, 11.253], [-10.85, 0.413, 11.258], [-4.661, -3.962, 11.252], [-9.291, -1.774, 11.619], [-3.106, 2.602, 11.614], [-9.285, 2.6, 11.63], [-3.095, -1.77, 11.629], [-8.632, -3.905, 12.158], [-2.444, 0.468, 12.166], [-8.627, 0.467, 12.166], [-8.63, 4.841, 12.166], [-6.73, -2.585, 12.339], [-6.729, -6.959, 12.344], [-6.737, 1.799, 12.35], [-6.738, 6.178, 12.352], [-6.207, -0.442, 12.887], [-6.216, -4.813, 12.894], [-6.215, 3.939, 12.896], [-6.22, 8.317, 12.905], [-4.579, 6.073, 13.081], [-4.58, 1.702, 13.079], [-10.764, 1.687, 13.085], [-4.574, -2.684, 13.072], [-8.407, -1.717, 13.694], [-2.224, 2.669, 13.679], [-8.422, 2.659, 13.737], [-2.236, -1.703, 13.734], [-10.286, -0.442, 13.746], [-4.102, 3.952, 13.741], [-4.102, -4.817, 13.731], [-4.101, -0.424, 13.729], [-7.844, -3.947, 14.294], [-1.655, 0.471, 14.305], [-7.802, 0.415, 14.283], [-7.824, 4.826, 14.28], [-12.337, -1.849, 15.573], [-15.372, -0.773, 16.638], [-9.549, 1.216, 16.375], [-12.305, 2.589, 15.551], [-15.392, 2.619, 16.367], [-15.617, -4.088, 16.645], [-12.25, 6.836, 15.522], [-15.487, 6.334, 16.319], [-12.361, 11.284, 15.589], [-11.268, -3.703, 19.206], [-14.585, -2.592, 19.676], [-9.232, -0.727, 19.57], [-12.591, 0.345, 18.997], [-16.051, 1.305, 19.622], [-7.156, 2.179, 19.344], [-10.588, 3.19, 19.579], [-13.929, 4.26, 19.311], [-11.856, 7.124, 19.315], [-11.845, -1.614, 22.462], [-15.283, -0.642, 22.462], [-9.783, 1.303, 22.462], [-13.22, 2.275, 22.462], [-16.658, 3.247, 22.462], [-13.908, -4.532, 22.462], [-11.158, 5.192, 22.462], [-14.596, 6.165, 22.462], [-12.533, 9.082, 22.462], [-11.158, -3.559, 25.438], [-14.596, -2.587, 25.438], [-9.095, -0.642, 25.438], [-12.533, 0.33, 25.438], [-15.971, 1.303, 25.438], [-7.032, 2.275, 25.438], [-10.47, 3.247, 25.438], [-13.908, 4.22, 25.438], [-11.845, 7.137, 25.438]]}, "work_of_adhesion_is_capped": "The calculated work to part is larger than the metal's own work of cohesion, so the work of adhesion is the latter. The work to part is the interface's, and a margin of under about 0.1 J/m² doesn't settle which would break first.", "notes_on_the_results": {"warnings": ["The first layer's atoms have moved sideways against one another by 1.3 Å in rms, so that layer has turned or rearranged under the rest of the film, and the results are for that structure. In PET-MAD this placing takes 1.32 J/m² to part, against a median of 1.29 for all 16."]}, "run_times": ["search of a film's placings with PET-MAD (132 atoms): 121 s on 16 vCPUs (AMD EPYC).", "r²SCAN+rVV10 relaxation of a slab, 5 runs (36 to 132 atoms): 28 to 773 s each on 16 vCPUs (AMD EPYC)."]}